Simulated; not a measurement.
{"formula": "KMnAlO4", "space_group": "P2/m", "property": "refractive index and optical absorption", "method": {"name": "r²SCAN+U by independent particles, moved to HSE06's gap, without excitons, local fields, phonons or spin–orbit coupling", "program": "dft", "known_error": "We have no test on magnets, and in our tests on 54 other crystals with direct gaps over 1.2 eV, it missed the refractive index measured below the gap by 3% on average."}, "notes": ["In a magnet one shift for all transitions is crude, and those within an ion's own shell, which colour many such crystals, are missing.", "The onsets share the error of HSE06's gap. In our tests on 44 magnetic insulators of 3d metals, HSE06 missed the measured gap, mostly an edge of absorption, by 0.7 eV on average, and was usually too wide.", "The remaining notes are on the crystal's structure and ground state.", "In our tests on oxides, the gap in r²SCAN with a U missed measured ones by 0.5 eV on average, and was about as often too wide as too narrow.", "r²SCAN+U can choose the wrong magnetic order, or give one to a crystal that really has none."], "values": {"refractive_index_at_long_wavelengths": 1.92, "electronic_permittivity": 3.68, "refractive_index_at_589_nm": 1.98, "refractive_index_at_589_nm_by_polarisation": {"nearly perpendicular to the ab plane": 1.82, "at 3° from a": 2.05, "along b": 2.07}, "birefringence_at_long_wavelengths": 0.211, "birefringence_at_589_nm": 0.247, "abbe_number": 20, "onset_of_direct_absorption_at_1_per_μm_eV": 4.3, "onset_above_band_gap_eV": 0.2, "onset_of_direct_absorption_at_10_per_μm_eV": 4.37, "direct_absorption_at_589_nm_per_μm": 0, "efficiency_of_an_ideal_solar_cell_0.5_μm_thick_by_direct_absorption_percent": 0.0}, "structure": {"cell": {"a": 4.893, "b": 2.883, "c": 6.483, "beta": 105.81}, "sites": [["K", "1a", 0, 0, 0], ["Mn", "1f", 0, 0.5, 0.5], ["Al", "1g", 0.5, 0, 0.5], ["O", "2m", 0.2213, 0, 0.6571], ["O", "2n", 0.2774, 0.5, 0.3445]], "relaxed_in": "r²SCAN+U (U = 1.7 eV on Mn)", "starting_structure": "a calculated one, made by putting other elements into a structure from the Materials Project or the Crystallography Open Database and relaxing it with the learned potential PET-OMat"}, "ground_state": {"method": "r²SCAN+U", "program": "dft", "energy_above_hull_meV_per_atom": 10, "magnetic_order": "antiferromagnetic"}, "notes_on_the_results": {"notes": ["Every transition is moved up by 1.24 eV, which makes the least direct gap 4.25 eV, as in HSE06. The band gap in HSE06 is 4.09 eV, and without phonons nothing is absorbed between the two.", "The transition across r²SCAN+U's least direct gap is weak: its Kane energy 2|p|²/m is 0.02 eV, as a mean over polarisations. The first transition at that point whose mean Kane energy is 1 eV or more lies 1.03 eV higher.", "Some polarisation reaches 1 per μm at 4.28 eV, and at 4.50 eV all of them do, a spread of 0.22 eV. The first polarisation lies along b and the last at 11° from c, 90° apart.", "Up to 11 eV, the mean ε₂, smoothed by 0.1 eV, has peaks of 4.7 at 5.2 eV, 4.0 at 6.5 eV and 2.1 at 8.6 eV.", "The remaining notes are on the crystal's structure and ground state.", "The crystal's relaxation began in space group P-1 with 7 atoms in the primitive cell, and ended within 0.03 Å of the higher symmetry of space group P2/m."]}, "run_times": {"this_property": ["HSE06 single point with band energies (14 atoms, 48 k-points, bands at 7 k-points, spin-polarised): 40 s on 16 vCPUs (Intel Xeon).", "r²SCAN+U single point with independent-particle optics (14 atoms, 216 k-points, 101 bands, k·p interpolation between the k-points, spin-polarised): 28 s on 16 vCPUs (AMD EPYC).", "r²SCAN+U single point with independent-particle optics (14 atoms, 216 k-points, 1 k-point for the optics, 32 empty bands, spin-polarised): 24 s on 16 vCPUs (Intel Xeon).", "Together these used 25 vCPU-minutes."]}}